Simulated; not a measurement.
{"formula": "Cs2PdClF3", "space_group": "Amm2", "property": "orbital make-up of the electronic states", "method": {"name": "r²SCAN, with Löwdin's projections of the states", "program": "our DFT code", "known_error": "In our tests on 61 crystals, our DFT code and VASP agreed within 0.05 eV on a centre and 1 point on a share nine times in ten, but another choice of orbitals often changes a share by 10 to 60% of itself, and typically moves a centre by 0.1 eV, or by 0.3 for an early metal's d and 0.7 for a metal's p."}, "notes": ["Our DFT code projects the states on free atoms' orbitals, made orthogonal by Löwdin's method, and our own script averages over energy, so counts and shares are approximate.", "A shell's centre is the mean energy of the middle 80% of its filled states, over all its element's atoms, and its marks are the means around their 10% and 90% points. Its count includes its share of the bonds, so a formally empty shell has one too.", "What a shell has below the lowest energy that is counted, as in the 2s bands of N, O and F, is left out, so its count can be short.", "Energies are from the valence-band top, and states are counted down to −12 eV, or −17 for Cs 5p. A shell may have gaps between its marks, so its centre is a mean and needn't be a level. Weight in a distant band can pull a mark far out, and the centre too.", "The shares of the highest filled and the lowest empty state are means over any states that are degenerate with them. Those within 0.3 eV can differ, since a flatter band nearby can outweigh that state.", "The rest of the states lies in shells that aren't named, such as most elements' outer s, or in no orbital, as between the atoms. Most metals' empty p shells aren't projected on, so their neighbours' counts and shares take in part of that weight.", "The empty d shell of Cs isn't projected on, so the other atoms' shares take in part of that weight.", "These states are calculated without spin–orbit coupling, which would split Cs 5p.", "The remaining notes are on the crystal's structure and ground state.", "In our tests on compounds of Rh, Ir, Pd, Pt or Au with oxygen or a halogen, the gap in r²SCAN was typically 30 to 50% narrower than HSE06's, which may itself be too wide."], "structure": {"cell": {"a": 4.106, "b": 10.323, "c": 8.639}, "sites": [["Cs", "4d", 0, 0.2178, 0], ["Pd", "2b", 0.5, 0, 0.2733], ["Cl", "2b", 0.5, 0, 0.5377], ["F", "2b", 0.5, 0, 0.0415], ["F", "4e", 0.5, 0.1912, 0.2667]], "relaxed_in": "r²SCAN", "starting_structure": "a calculated one from the Open Quantum Materials Database"}, "values": {"filled_shells": {"Cs 5p": {"electrons_per_atom": 6.0, "centre_eV": -6.76, "lower_mark_eV": -7.1, "upper_mark_eV": -5.7}, "Pd 4d": {"electrons_per_atom": 8.5, "centre_eV": -1.32, "lower_mark_eV": -4.7, "upper_mark_eV": -0.1}, "Cl 3p": {"electrons_per_atom": 5.5, "centre_eV": -2.08, "lower_mark_eV": -3.8, "upper_mark_eV": -0.3}, "F 2p": {"electrons_per_atom": 5.7, "centre_eV": -3.46, "lower_mark_eV": -5.1, "upper_mark_eV": -1.7}}, "shares_within_0.3_eV_of_the_valence_band_top_percent": {"Pd 4d": 68, "F 2p": 16, "Cl 3p": 14, "the rest": 3}, "shares_within_0.3_eV_of_the_conduction_band_bottom_percent": {"Pd 4d": 56, "F 2p": 25, "Cl 3p": 13, "the rest": 6}, "shares_of_the_highest_filled_state_percent": {"Pd 4d": 81, "F 2p": 6, "Cl 3p": 4, "the rest": 9}, "shares_of_the_lowest_empty_state_percent": {"Pd 4d": 58, "F 2p": 24, "Cl 3p": 12, "the rest": 6}}, "ground_state": {"method": "r²SCAN", "program": "our DFT code", "energy_above_hull_meV_per_atom": 0, "magnetic_order": "none"}, "notes_on_the_results": {"notes": ["The highest energy at which Cs 5p holds most of the states is −6.16 eV, and the next band begins 0.80 eV above that."]}, "run_times": {"this_property": ["Our DFT code, r²SCAN single point with density of states (7 atoms, 96 k-points, 1,134-point k-mesh for the density of states): 15 s on 16 vCPUs (AMD EPYC)."]}}